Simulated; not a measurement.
{"formula": "CdThBr6", "space_group": "R-3", "property": "Bader charges", "method": {"name": "r²SCAN+rVV10, with Bader's analysis of the density", "program": "our DFT code", "known_error": "In our tests on over 100 crystals, our DFT code's and VASP's mean charges of an element differed by 0.01 e in the median, and by about 0.3 e at most, in perchlorates, where our DFT code's match a calculation with all the electrons."}, "notes": ["A Bader charge is not an oxidation state: in a salt it's usually smaller, and in an alloy it also counts how the atoms share the space.", "Our own script averages the atoms' charges, and gives any maximum of the density on a bond between two like atoms of a non-metal or metalloid to those atoms.", "The values leave out spin–orbit coupling.", "The remaining notes are on the crystal's structure and ground state.", "The gap of a halide in r²SCAN+rVV10 is typically 25 to 35% too narrow, by our tests."], "structure": {"cell": {"a": 6.838, "c": 19.211}, "sites": [["Cd", "3a", 0, 0, 0], ["Th", "3b", 0, 0, 0.5], ["Br", "18f", 0.0046, 0.3276, 0.7485]], "relaxed_in": "r²SCAN+rVV10", "starting_structure": "a calculated one from the Alexandria database"}, "values": {"mean_charges_e": {"Cd": 1.12, "Th": 2.47, "Br": -0.6}, "mean_basin_volumes_Å3": {"Cd": 17.0, "Th": 21.4, "Br": 36.8}}, "ground_state": {"method": "r²SCAN+rVV10", "program": "our DFT code", "energy_above_hull_meV_per_atom": 68, "magnetic_order": "none"}, "run_times": {"this_property": ["Our DFT code, r²SCAN+rVV10 single point with Bader charges (8 atoms, 196 k-points): 20 s on 4 vCPUs (Intel Xeon)."]}}